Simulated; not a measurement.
{"formula": "MnCoB2", "space_group": "P2_1/m", "property": "magnetic ground state among collinear orders", "method": {"name": "r²SCAN", "program": "dft", "known_error": "On metals of V to Ni other than oxides and halides in our tests, it told rightly whether a magnet has a net moment or is an antiferromagnet in 82 of 96, made strong magnets' net moments 14% too large on average, and gave moments to 13 of 22 that have no magnetic order. Its competing phases and elements may have used any of our builds. Put on one zero, their energies agreed within 0.13 meV per atom in nine of ten, but about one magnetic run in fifty ended in another state."}, "notes": ["The moments are spins alone, and a site's is that within a sphere whose radius is about 0.4 of its atom's shortest bond.", "A label such as B1 counts that element's sites, in the structure's order.", "r²SCAN puts the magnetic metals Cr, Fe and Co too low in energy beside many of their compounds, so one that has been made can seem unstable, most of all where that element is among its competing phases.", "Plain r²SCAN's moments in the antiferromagnetic metals that we tested were about right where the measured ones are large, but 1 to 2 μB too high where those are about 2 μB or less. Plain r²SCAN also gives moments, small or large, to many metals that have no magnetic order."], "caution": "Some of these results are doubtful; see the notes after them.", "structure": {"cell": {"a": 4.008, "b": 2.991, "c": 5.357, "beta": 90.99}, "sites": [["Mn", "2e", 0.1195, 0.25, 0.1729], ["Co", "2e", 0.373, 0.25, 0.682], ["B", "2e", 0.6132, 0.25, 0.0367], ["B", "2e", 0.8768, 0.25, 0.5323]], "relaxed_in": "r²SCAN", "starting_structure": "a calculated one from the Open Quantum Materials Database"}, "values": {"magnetic_order": "antiferromagnetic", "kind_of_order_is_decided_in_this_method": true, "net_moment_μB_per_formula_unit": 0.0, "site_moments_μB": {"Mn": [2.15, -2.15], "Co": [0.4, -0.4], "B1": [0.07, -0.07]}, "list_of_orders": [{"order": "parallel spins", "energy_meV_per_magnetic_atom": 0}, {"order": "the ground state's order (spins opposed in none of the Mn–Mn pairs at 2.59 Å, none of the Co–Mn pairs at 2.60 Å, all of the Co–Co pairs at 2.64 Å and none of the Co–Mn pairs at 3.95 Å)", "energy_meV_per_magnetic_atom": 4.9}, {"order": "spins opposed in none of the Mn–Mn pairs at 2.59 Å, all of the Co–Mn pairs at 2.60 Å, none of the Co–Co pairs at 2.64 Å and all of the Co–Mn pairs at 3.95 Å (0.6 μB on Co)", "energy_meV_per_magnetic_atom": 5.2}, {"order": "spins opposed in all of the Mn–Mn pairs at 2.59 Å, none of the Co–Mn pairs at 2.60 Å, none of the Co–Co pairs at 2.64 Å and all of the Co–Mn pairs at 3.95 Å (0.7 μB on Co)", "energy_meV_per_magnetic_atom": 138}]}, "measured": ["Measured on Co0.5Mn0.5B (alloy, Pnma): saturation moment per atom 0.4245 μB (VSM)."], "ground_state": {"method": "r²SCAN", "program": "dft", "energy_above_hull_meV_per_atom": 70}, "notes_on_the_results": {"notes": ["By their coarse meshes of k-points, the list's energies can be several meV off.", "Another structure of this formula, one from OQMD in space group Pmn2_1, lies 27 meV per atom below the crystal.", "Spins are parallel out to 3.89 Å, and opposed in all of the Mn–Mn pairs at 3.94 Å and in none at 4.01 Å. The spins form (001) layers 1.9 to 3.5 Å apart, two up and two down.", "This is the lowest state found from 32 collinear starts. The list's distances and energies, per Mn, are from rougher runs with fewer k-points, on the structure relaxed from parallel spins. With the two compared states relaxed and with the full k-points, this state lies 10.1 meV per Mn below parallel spins. The list leaves out further states, from +25 up."]}}